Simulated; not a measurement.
{"step": "SiI3* → SiI2* + I*", "face": "NiSi₂(111)", "about": "Part of a network of reactions for the thermal atomic layer deposition of NiSi2 on itself. The slab was cut from the crystal at rev-vdW-DF2's lattice (a = 5.437 Å), and is 10.9 Å thick, with its lowest 50% of atoms held and Si outermost. In rev-vdW-DF2 it had the lowest surface energy of 18 endings of 9 low-index faces that aren't polar, each in its smallest cell, at chemical potentials midway between those of the film's equilibria with its two neighbouring solids. In rev-vdW-DF2's tests of this slab with Cl, CO and an adatom, a finer k-mesh than the energies' moved an energy of adsorption by up to 0.02 eV (2.5%), a wider cell (where the site was the same) by 0.009 eV (1.1%), and more held layers by 0.01 eV (1.2%), where the percentages are of those energies' mean size.", "method": "Plane-wave PAW DFT in our DFT code. rev-vdW-DF2 made the structures and vibrations, from starts that learned potentials proposed, and r²SCAN+rVV10, optB88-vdW and RPBE are single points on those structures. optB88-vdW is close kin to rev-vdW-DF2, so their agreement shows little, and RPBE has no dispersion, so it binds large fragments too weakly. A star marks what is adsorbed. Each fragment is alone in its cell on a clean face, where a film that grows is crowded and rough. Energies are electronic, with no zero-point energy unless they say so. The slab is Ni36Si72, with its lowest 54 atoms held, in a cell of 1.15 nm² by 27.5 Å, with a dipole correction. Its k-mesh is 2×2 shifted for structures and 3×3 shifted for energies, which are extrapolated from a Gaussian smearing of 0.2 eV. Each energy had a search for lower electronic states. rev-vdW-DF2's also tested for a magnet, and the other methods have spin only where it found one. Wavenumbers are with the slab held still, so by the reduced mass the stretch of a bond to one of its atoms is too low, by up to about half where that atom is much the lighter. Reactants and products are each at their lowest found, and apart, from runs that aren't among those timed here. Atoms count as bonded within 1.22 times the sum of their covalent radii plus 0.1 Å, and hollows of different stacking aren't told apart.", "search": "The learned potential PET-MAD began 18 scans and 40 guesses with the bonds half made, and refined the lowest, which it also tried at 24 other places. Another learned potential climbed from 32 copies of the lowest tops. DFT tried 3 of the lowest paths, and a lower one may exist. Moves between sites and conformers are taken to be faster than the step. One calculator jumped between all these structures, which is the likely cause of any warning on its trajectory's energy.", "known_errors": ["Against 15 barriers of small molecules on Ru, Rh, Ir and NiAl, derived from measurements (three are those of functionals that match molecular beams, one of them RPBE), the mean absolute error was 0.41 eV (46% of the mean size) in rev-vdW-DF2, 0.50 (55%) in r²SCAN+rVV10, 0.35 (39%) in optB88-vdW and 0.16 (18%) in RPBE. On average rev-vdW-DF2 put the 7 from the gas 0.56 eV (77%) too low, the 5 splittings on the surface 0.29 eV (31%) too low and the 3 recombinations 0.28 eV (22%) too high. In rev-vdW-DF2, 29 differences between them of over 0.2 eV (0.87 on average) were 58% off, and 86% had the right sign. So rev-vdW-DF2 missed our pass mark (0.2 eV and 25%, with differences under 50% off and 85% right in sign). RPBE met it. Trends between faces are barely tested. No measured case had a halogen, a precursor or a large ligand, or was on Mo or a silicide.", "A random 162 steps were searched again on PET-MAD alone, about three times as hard and from another seed. In rev-vdW-DF2 its top was over 0.1 eV lower (about 14% of a typical barrier) in 24, and that much higher in 11. Only 10 of the lower ones were converged saddles that lead to the products, and those were at most 0.5 eV lower.", "As a test of the program alone, VASP made r²SCAN+rVV10 single points on the same structures for 1099 steps of smaller fragments without spin. Its barriers differed from our DFT code's by a mean 0.004 eV (0.6% of their mean size), and by at most 0.03."], "outcome": "In DFT a rough band between a minimum of the reactants and one of the products showed no saddle above both, so the top is the highest minimum on it.", "top_above_the_reactants_eV": {"rev-vdW-DF2": 0.1, "r²SCAN+rVV10": 0.29, "optB88-vdW": 0.07, "RPBE": 0.32, "range": "0.25 eV, 128% of their mean size (0.22 eV without RPBE)"}, "rates": {"about": "By transition-state theory, at kT/h over the highest in free energy of the top and the two sides, with no tunnelling, diffusion or count of equivalent paths. Where two fragments meet, a constant is per site, and is to be multiplied by both coverages. The adsorbate's atoms vibrate harmonically on a rigid slab, with imaginary modes and those under 50 cm⁻¹ raised to that, which understates the entropy of what is loosely bound.", "°C": [200, 300, 400], "forward": {"rev-vdW-DF2_zero_point_change_to_the_top_eV": -0.03, "rev-vdW-DF2_prefactor_over_the_top_at_300_°C_per_s": "4.9e+13", "log10_rate_constant_per_s": {"rev-vdW-DF2": [12.8, 13.0, 13.1], "r²SCAN+rVV10": [10.8, 11.4, 11.9], "optB88-vdW": [13.0, 13.1, 13.1], "RPBE": [10.5, 11.1, 11.6], "range": [2.5, 2.0, 1.5], "range_without_RPBE": [2.2, 1.7, 1.2]}}}, "in_rev-vdW-DF2": {"apart": {"SiI3*": "Si to 1 Si", "I*": "I to 1 Si"}, "along_the_path": {"before": {"eV_against_the_top_on_the_structures_mesh": 0.0, "parting_Si2–I4_Å": 3.09, "bonded": "Si to 1 Si; I to 1 Si (×2)"}, "top": {"eV_against_the_top_on_the_structures_mesh": 0.0, "parting_Si2–I4_Å": 3.09, "bonded": "Si to 1 Si; I to 1 Si (×2)"}, "after": {"eV_against_the_top_on_the_structures_mesh": -0.05, "parting_Si2–I4_Å": 3.9, "bonded": "Si to 1 Si; I to 1 Si (×2)"}}, "at_the_top": {"bonds_to_the_slab_Å": {"Si2–Si(s)": [2.46], "I3–Si(s)": [2.62], "I4–Si(s)": [2.62]}, "own_bonds_Å": {"I1–Si2": 2.59, "Si2–I3": 3.08, "Si2–I4": 3.09}, "bader_charge_e": -0.56, "bader_charges_e": {"I1": -0.39, "Si2": 0.53, "I3": -0.35, "I4": -0.35}, "work_function_eV": {"clean": 4.74, "with_it": 5.02}, "largest_move_of_a_slab_atom_Å": 0.08, "wavenumbers_cm-1": "34i 20 29 40 41 56 62 76 103 124 252 258", "structure_Å": "I1 0.00 0.00 2.87; Si2 2.22 1.29 2.52; I3 3.92 -1.28 2.57; I4 0.82 4.04 2.58; Si(s) 2.16 1.25 0.06; Si(s) 4.10 -2.02 0.07; Si(s) 0.30 4.57 0.07"}}, "notes": ["SiI2* has no energy, as it relaxed to SiI* + I*.", "Another path has a saddle in rev-vdW-DF2, at +0.26 eV from this top."], "run_times": ["a search for a fragment's poses with the learned potential PET-MAD (112 atoms): 463 s on 16 vCPUs (AMD EPYC).", "a search for a step's saddles with the learned potential PET-MAD (112 atoms): 1,340 s on 16 vCPUs (AMD EPYC).", "rev-vdW-DF2 search for a saddle and its ends in our DFT code, with the learned potential PET-MAD choosing the steps, 2 runs (112 atoms): 394 to 729 s each on 16 vCPUs (AMD EPYC).", "rev-vdW-DF2 relaxation of a slab in our DFT code (108 atoms): 33 s on 16 vCPUs (AMD EPYC).", "rev-vdW-DF2 single point on a slab in our DFT code, with a search for lower electronic states, 3 runs (108 to 112 atoms): 26 to 1,134 s each on 16 vCPUs (AMD EPYC, Intel Xeon).", "r²SCAN+rVV10 single point on a slab in our DFT code, with a search for lower electronic states, 2 runs (108 to 112 atoms): 128 to 561 s each on 16 vCPUs (AMD EPYC, Intel Xeon).", "optB88-vdW single point on a slab in our DFT code, with a search for lower electronic states, 2 runs (108 to 112 atoms): 47 to 230 s each on 16 vCPUs (AMD EPYC, Intel Xeon).", "RPBE single point on a slab in our DFT code, with a search for lower electronic states, 2 runs (108 to 112 atoms): 45 to 52 s each on 16 vCPUs (AMD EPYC).", "searches for saddles and their ends with a learned potential, and not DFT (112 atoms): 21 s on one shared H100.", "rev-vdW-DF2 force constants of an adsorbate by finite differences in our DFT code (112 atoms): 335 s on 16 vCPUs (AMD EPYC)."]}